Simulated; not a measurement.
{"formula": "KAgSe", "space_group": "P4/nmm", "property": "relaxed structure and formation energy", "method": {"name": "r²SCAN+rVV10", "program": "dft", "known_error": "On compounds with a large volume per atom in our tests, it missed measured formation enthalpies by 0.06 eV per atom and volumes by 1.7% on average. Its competing phases and elements may have used any of our builds. Put on one zero, their energies agreed within 0.13 meV per atom in nine of ten, but about one magnetic run in fifty ended in another state."}, "notes": ["A learned potential took the relaxation's first steps, and DFT finished it. No distortion of lower symmetry was looked for, except any that an order of spins or orbitals brings, so the crystal may be unstable against one.", "The hull is built from a list of measured and predicted phases of these elements, in the same method. Most of those were relaxed by a learned potential and then loosely by DFT, which in a few left the potential's cell as it was.", "In our tests the cohesive energies of 22 transition metals missed by 0.4 eV per atom on average, and a compound carries its elements' errors in proportion.", "The formation energy is relative to bcc K, fcc Ag and trigonal Se.", "A real form can lie above another if it is made at high pressure or temperature. DFT can also misrank two forms, as r²SCAN puts rutile above anatase, and hcp Co above bcc.", "r²SCAN+rVV10 puts Cu's and Ag's filled d levels too high, so such a compound's gap is typically 0.6 to 1.1 eV too narrow, and can close."], "structure": {"origin_choice": 2, "cell": {"a": 4.463, "c": 7.643}, "sites": [["K", "2c", 0.25, 0.25, 0.34], ["Ag", "2a", 0.75, 0.25, 0], ["Se", "2c", 0.25, 0.25, 0.7808]], "relaxed_in": "r²SCAN+rVV10", "before_relaxation": {"source": "a measured one from the Crystallography Open Database", "space_group": "P4/nmm", "origin_choice": 2, "cell": {"a": 4.52, "c": 7.59}, "sites": [["K", "2c", 0.25, 0.25, 0.3421], ["Ag", "2a", 0.75, 0.25, 0], ["Se", "2c", 0.25, 0.25, 0.7842]]}}, "values": {"formation_energy_eV_per_atom": -0.795, "energy_above_hull_meV_per_atom": 8, "cohesive_energy_eV_per_atom": 3.06, "band_gap_eV": 0.91, "gap_is_direct": true, "least_direct_gap_eV": 0.91, "density_g_per_cm3": 4.93, "volume_Å3_per_atom": 25.38, "magnetic_order": "none", "dimensions_of_bonding": 3, "is_polar": false, "nearest_neighbours_Å": {"Ag–Se": 2.79, "K–Se": 3.29}, "neighbours": {"K": "5 Se (4 at 3.29 and 1 at 3.37 Å) and 4 Ag at 3.43 Å", "Ag": "4 Se at 2.79 Å, 4 Ag at 3.16 Å and 4 K at 3.43 Å [AgSe₄ tetrahedron]", "Se": "4 Ag at 2.79 Å and 5 K (4 at 3.29 and 1 at 3.37 Å)"}, "shortest_distances_of_other_pairs_Å": {"K–K": 3.99}, "lowest_mixture_of_other_formulas": [{"formula": "K2Ag4Se3", "space_group": "C2/m", "share_of_atoms": 0.6, "formation_energy_eV_per_atom": -0.612, "structure_is_from": "the Materials Project"}, {"formula": "K3AgSe2", "space_group": "R-3c", "share_of_atoms": 0.4, "formation_energy_eV_per_atom": -1.04, "structure_is_by_analogy": true}], "energy_above_that_mixture_meV_per_atom": -12}, "measured": ["Measured at an unlisted temperature: a = 4.520 Å and c = 7.590 Å (source paper unknown; COD 1509424). The relaxed volume is 1.8% smaller. In the measured cell, the relaxed fractional coordinates put every atom within 0.03 Å of its measured place.", "Measured: density 4.84 g/cm³ (PbFCl type, X-ray density, X-ray diffraction).", "Measured: volume 25.84 Å³/atom (diffraction)."], "notes_on_the_results": {"notes": ["Through its 4 Se, Ag shares edges with 4 Ag, and corners with 4 Ag (Ag–Se–Ag 106°). That count leaves out K.", "The crystal lies 8 meV per atom above another structure of this formula, one built by analogy with a form of KCuSe, in space group P6_3/mmc. That structure has a formation energy of −0.803 eV per atom and 26.4 Å³ per atom, and is listed with 6 atoms in its primitive cell. On its own mesh of k-points, that structure's gap is 0.6 eV in r²SCAN+rVV10 (a full calculation, which looks between those k-points, may find it up to 1 eV narrower, or closed).", "The relaxed crystal is itself among the listed phases, one from the Materials Project, and the Materials Project or the COD lists a sample in its space group.", "No moments survive from a start with parallel spins.", "The band gap is direct, at Γ."]}, "run_times": {"relaxation_and_ground_state": ["r²SCAN+rVV10 single point, 3 runs (6 atoms): from 10 s (75 k-points, spin-polarised) to 11 s (294 k-points) on 4 vCPUs (AMD EPYC), summing to 32 s.", "r²SCAN+rVV10 relaxation (6 atoms, 128 k-points, 6 steps): 13 s on 4 vCPUs (AMD EPYC).", "r²SCAN+rVV10 single point with band energies, 4 runs (6 atoms, 150 k-points): from 8 s (bands at 4 k-points) to 16 s (bands at 97 k-points) on 4 vCPUs (AMD EPYC), summing to 42 s.", "Together these used 5.8 vCPU-minutes."]}}